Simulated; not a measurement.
{"material": "amorphous SiO₂/largely crystalline HfO₂ with an oxide layer of 50% La and 50% Zr", "family": "dipole layers between amorphous silica and largely crystalline hafnia", "design": {"dopant": "Zr", "codopant": "La", "share": 50}, "added_cations_1e14_per_cm2": {"La": 3.63, "Zr": 3.63}, "method": "Learned potentials made this structure. NEP89 quenched the two films, and PET-MAD relaxed them, and then, with every mass set to 25 u, melted the middle of the stack at 5000 K, held it at 3200 K for 4.5 ps, cooled it to 1400 K in 9 ps and then to 100 K, and relaxed it. r²SCAN at 500 eV (PAW, Γ point, dipole correction) then relaxed it for up to 12 steps, towards 0.12 eV/Å. Atoms tagged 0 stayed where the potentials put them, and those tagged 2 moved as one body. The undoped stacks' and crystalline oxides' values were calculated beforehand in the DFT code, with the same PAW files. A threshold shift is the vacuum step of a blank, which is the same stack with a layer of HfO₂, less this stack's.", "check_against_measurements": "This method missed its check: for six elements, differences between mean shifts were 0.32 V off, where 0.25 was allowed and predicting no change gives 0.44. That supports a large change's direction, and not its size. The other quantities are unchecked. No measured shift was compared for Zr.", "limits": "There is no silicon channel, gate metal or fixed charge, and the layer was put at the interface by hand. The potentials have no explicit long-range electrostatics. PET-MAD's energies favour large dipoles more than r²SCAN's do, so it probably exaggerates differences between layers. The slab's free faces can set its gap. The melt's height is fixed by an assumed volume for each oxide, which the added thickness mostly repeats.", "note": "This is one small glass. Its step scatters from glass to glass by 0.6 to 1.2 V, depending on the layer, so only the mean of many is a prediction. A state's shares are as the DFT code divides it among the atoms, and another division would give other shares.", "zero_of_the_shifts": "The blank only adds HfO₂ to HfO₂, which should shift nothing, yet its vacuum step lies 0.26 ± 0.05 V from that of the stack with no layer, for an unknown cause. So the zero of these shifts is unsure by about that much, and those from the blank were mostly more negative than the measured ones.", "threshold_shift_of_all_cells_V": {"mean": -0.437, "standard_error": 0.067, "cells": 128, "mean_from_the_stack_with_no_layer": -0.173}, "r2SCAN": {"vacuum_step_hafnia_less_silica_eV": -1.5, "slab_gap_eV": 4.257, "highest_filled_state_shares": {"O": 0.95, "Si": 0.01, "Hf": 0.02, "La": 0.01, "Zr": 0.01}, "lowest_empty_state_shares": {"O": 0.4, "Si": 0.0, "Hf": 0.59, "La": 0.0, "Zr": 0.01}, "threshold_shift_V": -0.05, "largest_force_left_eV_per_angstrom": 0.09, "dopants": {"La": {"effective_coordination_number": 5.93, "oxygen_bond_angstrom": 2.447, "share_of_its_oxygens_on_Si": 0.3, "share_of_its_oxygens_on_Hf": 0.74}, "Zr": {"effective_coordination_number": 5.1, "oxygen_bond_angstrom": 2.076, "share_of_its_oxygens_on_Si": 0.32, "share_of_its_oxygens_on_Hf": 0.63}}, "Si_O_Si_bridges": 42, "oxygens_on_one_Si": 12, "O_O_bonds": 0}, "structure_from_the_learned_potentials": {"cell_angstrom": [10.5, 10.5, 30.0], "elements": "O O Si O O O O O O O Si O O O Si Si O O Si Si O O Si Si O O Si O Si Si O Si Si Si Si Si O Si Si O Si O Si O O O O O Si O O O O O O Si O O O O O O O Si O O Si O O O O O Hf O O Hf O O O O O Hf Hf Hf O Hf O O O O Hf O O O Hf O O Hf Hf O O O O O O O Hf O O O Hf Hf Hf O O O O O O O O Hf O O O Hf Hf Hf O Hf O Hf O O Hf O O O O Hf Hf Hf O O O O O O La La O Zr La O Zr La Zr O O O O O Zr O O O", "tags": "0101110100101101000010010111110001110000000001010000111101111101111110002112122122111122222122111122112112122111211221212211211212222112112212211111111111111111111111", "positions_angstrom": [[8.918, 8.432, 8.637], [5.529, 8.79, 12.014], [9.775, 1.052, 7.404], [7.745, 10.147, 10.366], [3.163, 8.83, 15.111], [5.505, 0.749, 11.32], [4.837, 8.443, 8.235], [8.794, 4.508, 11.785], [6.283, 1.078, 8.851], [0.777, 1.049, 6.816], [6.754, 7.766, 12.288], [5.702, 6.305, 5.807], [9.797, 8.837, 11.205], [4.84, 6.608, 10.212], [7.134, 6.383, 6.679], [10.447, 9.87, 12.28], [3.78, 4.45, 5.552], [2.109, 9.531, 5.692], [1.842, 8.138, 6.533], [5.511, 2.351, 8.206], [7.681, 8.035, 13.57], [2.535, 3.349, 7.506], [4.111, 5.93, 6.203], [7.837, 3.869, 10.625], [6.579, 3.515, 7.983], [2.575, 0.84, 14.901], [0.492, 1.471, 10.187], [3.867, 5.084, 12.073], [3.602, 10.207, 14.314], [8.542, 8.749, 10.193], [4.159, 5.885, 7.827], [8.142, 3.76, 7.705], [2.794, 3.078, 9.075], [5.049, 2.421, 17.884], [2.454, 4.383, 11.618], [10.299, 3.94, 12.048], [8.94, 2.442, 7.104], [2.239, 0.499, 6.39], [9.228, 8.556, 7.047], [8.087, 7.658, 6.277], [5.133, 6.892, 8.67], [8.111, 5.044, 6.68], [3.501, 2.99, 6.241], [4.367, 2.756, 9.274], [4.866, 2.257, 6.731], [0.8, 0.362, 11.309], [2.849, 6.98, 5.884], [6.337, 4.509, 10.762], [3.508, 9.333, 8.565], [3.264, 0.193, 7.671], [6.653, 6.576, 8.222], [2.259, 8.384, 8.102], [7.571, 7.624, 10.873], [0.999, 5.068, 11.97], [2.416, 2.983, 12.411], [4.537, 9.957, 11.506], [0.204, 7.961, 6.59], [2.47, 4.339, 10.005], [7.605, 2.27, 10.829], [5.988, 6.344, 12.577], [9.45, 0.339, 13.134], [3.479, 10.192, 12.704], [8.663, 4.085, 9.216], [6.812, 0.942, 10.377], [3.672, 9.673, 10.148], [10.46, 2.822, 10.884], [5.266, 5.561, 11.366], [1.904, 1.813, 9.502], [0.428, 2.147, 15.641], [9.102, 10.183, 6.795], [2.8, 1.732, 5.459], [9.939, 0.973, 9.024], [10.324, 7.979, 24.114], [3.404, 5.148, 18.708], [10.394, 6.685, 14.923], [6.823, 2.731, 24.117], [7.284, 10.309, 18.58], [1.576, 4.025, 24.489], [3.324, 1.256, 22.727], [8.758, 10.364, 20.909], [10.322, 9.231, 22.531], [3.324, 2.73, 24.115], [3.143, 9.365, 20.269], [10.051, 8.386, 20.603], [3.434, 2.365, 18.098], [6.997, 3.992, 20.374], [8.574, 1.586, 24.541], [3.324, 6.507, 22.729], [6.825, 6.506, 22.729], [8.572, 9.274, 24.489], [8.574, 5.394, 23.016], [6.286, 7.963, 18.991], [10.325, 6.509, 22.725], [1.573, 1.584, 24.539], [1.884, 6.459, 19.13], [8.153, 7.771, 20.613], [5.233, 5.066, 20.824], [2.036, 2.785, 14.353], [3.324, 7.98, 24.116], [5.073, 1.584, 24.54], [9.624, 8.734, 18.692], [4.23, 2.927, 14.559], [10.323, 1.257, 22.728], [3.734, 7.496, 19.712], [10.183, 6.477, 19.578], [5.074, 6.834, 24.541], [9.211, 1.735, 14.488], [6.823, 9.23, 22.532], [10.323, 3.981, 22.534], [7.437, 2.601, 14.199], [6.904, 9.402, 20.312], [0.548, 5.333, 16.49], [6.825, 7.979, 24.116], [1.526, 6.94, 17.089], [8.827, 2.82, 20.123], [5.07, 4.025, 24.49], [8.57, 4.026, 24.491], [10.42, 3.242, 13.506], [6.824, 1.257, 22.729], [7.861, 8.253, 16.729], [8.576, 6.834, 24.541], [5.074, 0.144, 23.016], [9.098, 5.872, 16.99], [0.182, 9.62, 16.223], [3.323, 3.98, 22.531], [10.176, 1.289, 20.264], [8.86, 10.108, 17.345], [1.572, 0.144, 23.014], [1.616, 5.26, 20.867], [5.073, 5.394, 23.017], [5.073, 9.274, 24.489], [8.572, 0.145, 23.016], [6.823, 3.979, 22.533], [1.511, 8.06, 20.358], [5.097, 6.228, 18.946], [1.572, 9.275, 24.487], [1.009, 2.729, 20.29], [8.548, 5.158, 20.99], [3.324, 9.229, 22.532], [10.324, 2.73, 24.117], [10.309, 4.429, 20.244], [1.573, 5.395, 23.017], [1.572, 6.834, 24.541], [7.004, 5.352, 18.864], [5.037, 10.16, 20.811], [0.736, 4.596, 18.341], [4.892, 6.803, 17.019], [2.048, 4.516, 15.351], [5.306, 9.184, 17.053], [1.755, 0.878, 17.244], [3.258, 9.863, 18.36], [8.325, 6.981, 18.513], [3.259, 3.408, 20.244], [10.172, 0.858, 18.362], [5.863, 1.946, 15.191], [4.712, 5.232, 15.322], [8.276, 6.932, 15.191], [5.14, 0.013, 14.758], [5.692, 2.727, 19.36], [5.583, 3.491, 16.763], [6.9, 5.668, 15.138], [8.143, 0.76, 15.899], [1.122, 8.308, 15.174], [0.812, 9.029, 13.359], [1.431, 0.093, 20.826], [5.447, 1.062, 17.103]]}, "structure_after_r2SCAN": {"cell_angstrom": [10.5, 10.5, 30.0], "elements": "O O Si O O O O O O O Si O O O Si Si O O Si Si O O Si Si O O Si O Si Si O Si Si Si Si Si O Si Si O Si O Si O O O O O Si O O O O O O Si O O O O O O O Si O O Si O O O O O Hf O O Hf O O O O O Hf Hf Hf O Hf O O O O Hf O O O Hf O O Hf Hf O O O O O O O Hf O O O Hf Hf Hf O O O O O O O O Hf O O O Hf Hf Hf O Hf O Hf O O Hf O O O O Hf Hf Hf O O O O O O La La O Zr La O Zr La Zr O O O O O Zr O O O", "tags": "0101110100101101000010010111110001110000000001010000111101111101111110002112122122111122222122111122112112122111211221212211211212222112112212211111111111111111111111", "positions_angstrom": [[8.918, 8.432, 8.637], [5.508, 8.776, 11.992], [9.775, 1.052, 7.404], [7.745, 10.144, 10.376], [3.137, 8.68, 15.038], [5.496, 0.738, 11.323], [4.837, 8.443, 8.235], [8.797, 4.508, 11.775], [6.283, 1.078, 8.851], [0.777, 1.049, 6.816], [6.732, 7.755, 12.261], [5.702, 6.305, 5.807], [9.785, 8.787, 11.186], [4.814, 6.596, 10.205], [7.134, 6.383, 6.679], [10.483, 9.802, 12.244], [3.78, 4.45, 5.552], [2.109, 9.531, 5.692], [1.842, 8.138, 6.533], [5.511, 2.351, 8.206], [7.675, 8.002, 13.529], [2.535, 3.349, 7.506], [4.111, 5.93, 6.203], [7.835, 3.863, 10.623], [6.579, 3.515, 7.983], [2.539, 0.695, 14.888], [0.498, 1.452, 10.183], [3.867, 5.035, 12.072], [3.565, 10.076, 14.273], [8.524, 8.735, 10.187], [4.159, 5.885, 7.827], [8.142, 3.76, 7.705], [2.794, 3.078, 9.075], [5.026, 2.214, 17.713], [2.445, 4.351, 11.598], [10.292, 3.915, 12.041], [8.94, 2.442, 7.104], [2.239, 0.499, 6.39], [9.228, 8.556, 7.047], [8.087, 7.658, 6.277], [5.133, 6.892, 8.67], [8.111, 5.044, 6.68], [3.501, 2.99, 6.241], [4.367, 2.756, 9.274], [4.866, 2.257, 6.731], [0.812, 0.31, 11.269], [2.849, 6.98, 5.884], [6.336, 4.51, 10.752], [3.508, 9.333, 8.565], [3.264, 0.193, 7.671], [6.653, 6.576, 8.222], [2.259, 8.384, 8.102], [7.535, 7.609, 10.839], [0.999, 5.036, 11.96], [2.415, 2.924, 12.333], [4.522, 9.948, 11.494], [0.204, 7.961, 6.59], [2.47, 4.354, 9.984], [7.596, 2.267, 10.826], [5.942, 6.342, 12.561], [9.526, 0.275, 13.136], [3.43, 10.148, 12.665], [8.663, 4.085, 9.216], [6.805, 0.935, 10.38], [3.661, 9.672, 10.138], [10.444, 2.79, 10.885], [5.248, 5.544, 11.344], [1.906, 1.816, 9.502], [0.446, 2.198, 15.631], [9.102, 10.183, 6.795], [2.8, 1.732, 5.459], [9.939, 0.973, 9.024], [10.238, 7.71, 23.948], [3.347, 4.913, 18.559], [10.417, 6.49, 14.751], [6.737, 2.462, 23.951], [7.201, 10.038, 18.438], [1.49, 3.755, 24.323], [3.237, 0.987, 22.561], [8.665, 10.13, 20.758], [10.236, 8.961, 22.365], [3.237, 2.461, 23.949], [3.044, 9.113, 20.11], [10.027, 8.156, 20.42], [3.408, 2.212, 17.882], [6.934, 3.786, 20.205], [8.488, 1.316, 24.375], [3.237, 6.238, 22.563], [6.738, 6.237, 22.563], [8.486, 9.005, 24.323], [8.488, 5.125, 22.85], [6.23, 7.694, 18.854], [10.238, 6.239, 22.559], [1.486, 1.314, 24.373], [1.827, 6.218, 18.936], [8.13, 7.538, 20.449], [5.167, 4.858, 20.652], [2.126, 2.661, 14.278], [3.238, 7.711, 23.95], [4.987, 1.315, 24.374], [9.594, 8.51, 18.519], [4.273, 2.692, 14.419], [10.237, 0.988, 22.562], [3.661, 7.337, 19.324], [10.128, 6.244, 19.41], [4.988, 6.565, 24.375], [9.231, 1.682, 14.451], [6.736, 8.96, 22.366], [10.236, 3.712, 22.368], [7.455, 2.463, 14.064], [6.834, 9.132, 20.164], [0.545, 5.078, 16.275], [6.739, 7.71, 23.95], [1.488, 6.707, 16.924], [8.739, 2.597, 19.97], [4.983, 3.756, 24.323], [8.484, 3.757, 24.325], [10.407, 3.216, 13.492], [6.738, 0.988, 22.563], [7.806, 8.035, 16.592], [8.49, 6.564, 24.375], [4.987, -0.126, 22.85], [9.114, 5.694, 16.819], [0.099, 9.447, 16.072], [3.237, 3.711, 22.365], [10.054, 1.066, 20.115], [8.762, 9.879, 17.184], [1.486, -0.125, 22.848], [1.54, 4.984, 20.695], [4.987, 5.125, 22.85], [4.987, 9.005, 24.323], [8.486, -0.124, 22.85], [6.737, 3.71, 22.367], [1.488, 7.742, 20.275], [5.047, 5.981, 18.725], [1.485, 9.005, 24.321], [0.939, 2.459, 20.013], [8.488, 4.925, 20.824], [3.238, 8.959, 22.366], [10.238, 2.461, 23.951], [10.25, 4.194, 20.045], [1.486, 5.125, 22.85], [1.486, 6.565, 24.375], [6.968, 5.115, 18.678], [4.948, 9.873, 20.653], [0.691, 4.39, 18.147], [4.913, 6.53, 16.794], [2.184, 4.422, 15.178], [5.152, 8.962, 16.982], [1.636, 0.786, 17.191], [3.142, 9.758, 18.247], [8.287, 6.755, 18.348], [3.198, 3.18, 20.068], [10.026, 0.637, 18.227], [5.938, 1.71, 15.085], [4.825, 5.018, 15.049], [8.319, 6.758, 15.035], [5.123, -0.186, 14.674], [5.62, 2.521, 19.208], [5.627, 3.26, 16.6], [7.036, 5.423, 14.897], [8.106, 0.675, 15.809], [1.104, 8.137, 15.079], [0.858, 8.917, 13.275], [1.302, -0.202, 20.654], [5.436, 0.836, 16.987]]}, "run_times": ["melt and quench of 2 cells with the learned potential PET-MAD, 64 runs (166 atoms): 2,901 to 5,282 s each on 4 vCPUs (AMD EPYC, Intel Xeon).", "r²SCAN relaxation, 128 runs (166 atoms): 140 to 1,942 s each on 16 vCPUs (AMD EPYC, Intel Xeon).", "HSE06 single point, 4 runs (166 atoms): 425 to 568 s each on 16 vCPUs (AMD EPYC)."]}